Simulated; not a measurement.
{"subject": "a clean grain boundary", "material": "Al (fcc)", "boundary": "Σ3 (441)/(225)[1-10] asymmetric tilt boundary", "method": "Plane-wave PAW DFT in our DFT code, at 0 K, without vibrations or spin–orbit coupling. The cell is a periodic bicrystal of 82 atoms, with two equivalent boundaries about 14 Å apart. r²SCAN relaxed its atoms (to 0.01 eV/Å, from a shaken start in place of the program's test for saddles) and its third vector, with the other two held at r²SCAN's bulk lattice. The boundary's energy is the bicrystal's excess over the perfect crystal, on the same k-points in the plane. The work of separation is the energy to part one boundary into two faces in the same repeat, so it has no plastic work and no larger reconstruction. The faces are as the cut leaves them, and may keep part of the boundary. r²SCAN relaxed the faces on a coarser mesh, and their energy is on the bicrystal's. The values in PBEsol and RPBE are single points on r²SCAN's structures, scaled evenly to each method's own bulk volume. The bicrystal's mesh has 80 k-points, a Gaussian smearing of 0.15 eV is extrapolated to none, and the smooth cutoff's middle is 450 eV in r²SCAN, 450 eV in PBEsol and 450 eV in RPBE. The search for lower electronic states was on for these energies.", "search": "Potentials only proposed the structures. 1,034 trials, many with annealing, varied the grains' slide and the boundary's number of atoms, in repeats of up to 2 coincidence cells. Most ran on the learned potential NEP89, and the learned potential PET-MAD ranked the best. The first two searches, which were independent, ended on the same energy. r²SCAN relaxed 4 candidates, and this is the lowest that ended soundly, or the simplest within 0.003 J/m² plus 0.7% of it. The cut is the weakest that the potential found among 57 flat and wavy ones, with the two weakest compared in r²SCAN.", "lab_check": "This sort missed its lab check, of clean boundaries in metals. The median of three of our higher-energy boundaries stood for a polycrystal. The energies were measured hot, and ours are at 0 K. Works of separation are unchecked.", "our_tests": "These are of samples from all our crystals. Of 62 boundaries searched again, about three times as long and from other seeds, 4 fell by 3 to 5% in energy and no other by over 1%. In 30, grains 1.7 times as thick changed the energy by 1.3% on average (at most 6.5%), and the excess volume by 0.03 Å (10% of its mean). Relaxing 13 again, with no symmetry and the program's own tolerances and test for saddles, left 12 within 0.5%, while one grain of the other transformed. On six, VASP's r²SCAN was within 3% of our DFT code's in the work of separation, and in the energy within 4%, or 0.003 J/m² for a twin of 0.02.", "geometry": {"disorientation_deg": 60.0, "lower_grain's_directions": {"x": "[1-10]", "y": "[11-8]"}, "r²SCAN_lattice_constants_A": [3.995, 3.995, 3.995], "in_series": ["the misorientation of the (111) twin, on other planes through [1-10], at 25.2° (the plane's inclination to (111))"]}, "boundary_energy_J_m2": {"r²SCAN": 0.287, "PBEsol": 0.234, "RPBE": 0.208}, "work_of_separation_J_m2": {"r²SCAN": 1.92, "PBEsol": 2.03, "RPBE": 1.56}, "agreement": "The methods agree on the sign of the boundary's energy, and span 28% of r²SCAN's value. The methods agree on the sign of the work of separation, and span 24% of r²SCAN's value.", "r²SCAN_plain_faces": {"about": "r²SCAN relaxed the perfect crystal's slab, 14 Å thick or more and in its smallest repeat, at the flat cut on this plane that the potential found weakest. Where the grains' planes differ, it's the mean of their two slabs. The work to those faces is the work of that cleaving less the boundary's energy.", "work_of_cleaving_the_perfect_crystal_J_m2": 2.18, "work_of_separation_to_those_faces_J_m2": 1.9}, "r²SCAN_form": {"about": "A bond joins atoms within 3.41 Å. An atom is disturbed if its nearest shells, of twelve or more atoms, lie, as a root mean square, over a tenth of the shortest bond from their places in either grain. A hole's radius is the distance from its middle to the nearest nucleus. Counts are for one boundary.", "excess_volume_A3_per_A2": 0.21, "repeat_in_coincidence_cells": 1, "repeat's_area_A2": 45.8, "the_boundary's_plane_is": "no mirror or glide plane", "disturbed_atoms_per_nm2": 24.0, "net_bonds_missing_per_nm2": 8.7, "bonds_cut_in_separation_per_nm2": 48.0, "shortest_distances_A": {"bicrystal": {"Al–Al": 2.72}, "bulk": {"Al–Al": 2.82}}, "roomiest_hole's_radius_A": {"bicrystal": 2.14, "bulk": 2.0}}, "r²SCAN_sites": {"about": "The 12 most disturbed of the boundary's unlike sites, and then the bulk's.", "columns": ["element", "height_over_the_boundary_A", "in_each_repeat", "bonds", "shortest_bond_A", "mean_bond_A", "voronoi_volume_A3"], "rows": [["Al", 0.66, 1, 12, 2.78, 2.83, 16.0], ["Al", 1.71, 1, 12, 2.77, 2.82, 15.9], ["Al", -0.38, 1, 12, 2.79, 2.83, 16.0], ["Al", -1.43, 1, 12, 2.77, 2.83, 15.9], ["Al", 1.14, 1, 11, 2.78, 2.87, 17.4], ["Al", -2.46, 1, 11, 2.75, 2.79, 16.0], ["Al", 0.06, 1, 11, 2.72, 2.82, 16.6], ["Al", 2.76, 1, 11, 2.72, 2.79, 16.2], ["Al", -1.36, 1, 11, 2.81, 2.91, 18.3], ["Al", -0.19, 1, 10, 2.75, 2.85, 17.8], ["Al", -3.32, 1, 11, 2.77, 2.83, 16.6], ["Al", -2.67, 1, 12, 2.75, 2.87, 16.6], ["Al", "bulk", null, 12, 2.82, 2.82, 15.9]]}, "r²SCAN_other_forms": [{"repeat_in_coincidence_cells": 1, "boundary_energy_J_m2": 0.374, "excess_volume_A3_per_A2": 0.15}], "r²SCAN_structure": {"about": "The relaxed bicrystal, in Cartesian Å. One boundary lies at z = 14.47, and the other at about 1.", "cell": [[2.825, 0.0, 0.0], [0.0, 16.226, 0.0], [0.0, -3.398, 28.936]], "atoms": ["Al 1.41 10.45 0.20", "Al 0.00 5.71 0.42", "Al 1.41 0.87 0.68", "Al 1.41 13.05 1.29", "Al 1.41 8.02 1.54", "Al 0.00 3.07 1.73", "Al 0.00 15.26 2.38", "Al 0.00 11.05 2.71", "Al 1.41 5.23 2.78", "Al 1.41 1.25 3.44", "Al 0.00 7.39 3.80", "Al 1.41 13.43 4.01", "Al 0.00 3.46 4.51", "Al 1.41 9.61 4.67", "Al 0.00 -0.51 5.12", "Al 1.41 5.65 5.55", "Al 0.00 11.78 5.73", "Al 1.41 1.73 6.22", "Al 0.00 7.87 6.52", "Al 1.41 14.00 6.82", "Al 0.00 3.95 7.29", "Al 1.41 10.07 7.49", "Al 0.00 0.00 7.91", "Al 1.41 6.16 8.32", "Al 0.00 12.28 8.52", "Al 1.41 2.23 8.99", "Al 0.00 8.35 9.29", "Al 1.41 14.50 9.60", "Al 0.00 4.45 10.08", "Al 1.41 10.57 10.26", "Al 0.00 0.51 10.69", "Al 1.41 6.62 11.15", "Al 0.00 12.77 11.31", "Al 1.41 2.79 11.80", "Al 0.00 8.84 12.01", "Al 1.41 -1.25 12.37", "Al 1.41 10.99 13.04", "Al 0.00 5.18 13.10", "Al 0.00 0.97 13.43", "Al 0.00 13.16 14.08", "Al 1.41 8.21 14.28", "Al 1.41 3.18 14.52", "Al 1.41 -0.87 15.13", "Al 0.00 10.52 15.39", "Al 1.41 5.77 15.61", "Al 0.00 1.31 16.18", "Al 1.41 12.78 16.47", "Al 0.00 8.04 16.72", "Al 1.41 3.47 17.23", "Al 0.00 -1.22 17.54", "Al 1.41 10.30 17.81", "Al 0.00 5.67 18.15", "Al 1.41 0.99 18.60", "Al 0.00 12.53 18.89", "Al 1.41 7.87 19.20", "Al 0.00 3.22 19.64", "Al 1.41 -1.47 19.95", "Al 0.00 10.08 20.25", "Al 1.41 5.43 20.63", "Al 0.00 0.76 21.02", "Al 1.41 12.30 21.31", "Al 0.00 7.63 21.66", "Al 1.41 2.98 22.06", "Al 0.00 -1.70 22.37", "Al 1.41 9.85 22.69", "Al 0.00 5.19 23.09", "Al 1.41 0.53 23.44", "Al 0.00 12.07 23.73", "Al 1.41 7.40 24.12", "Al 0.00 2.75 24.50", "Al 1.41 -1.93 24.80", "Al 0.00 9.61 25.11", "Al 1.41 4.96 25.55", "Al 0.00 0.30 25.86", "Al 1.41 11.84 26.15", "Al 0.00 7.16 26.60", "Al 1.41 2.53 26.94", "Al 0.00 -2.18 27.21", "Al 1.41 9.36 27.52", "Al 0.00 4.78 28.03", "Al 1.41 0.05 28.28", "Al 0.00 11.52 28.57"]}, "run_times": ["search for the boundary's low forms, on the learned potential NEP89 (in LAMMPS) and the learned potential PET-MAD, 2 runs: 384 to 388 s each on 16 vCPUs (Intel Xeon).", "r²SCAN relaxation of the bulk, in our DFT code (1 atoms): 8 s on 16 vCPUs (AMD EPYC).", "r²SCAN relaxation of one form of the boundary, with single points of it and of the perfect crystal, in our DFT code, 4 runs (81 to 82 atoms): 112 to 562 s each on 16 vCPUs (AMD EPYC, Intel Xeon).", "r²SCAN single points of the bicrystal and the perfect crystal, in our DFT code, 2 runs (41 to 82 atoms): 327 to 348 s each on 16 vCPUs (AMD EPYC, Intel Xeon).", "search for the weakest cut, on the learned potential PET-MAD (82 atoms): 90 s on 16 vCPUs (AMD EPYC).", "r²SCAN relaxation and single point of the cleaved cell, in our DFT code, 4 runs (41 to 82 atoms): 94 to 438 s each on 16 vCPUs (AMD EPYC, AMD EPYC 9755, Intel Xeon).", "PBEsol relaxation of the bulk, in our DFT code (1 atoms): 8 s on 16 vCPUs (AMD EPYC).", "PBEsol single points of the bicrystal and the perfect crystal, in our DFT code (82 atoms): 147 s on 16 vCPUs (Intel Xeon).", "PBEsol single point of the cleaved cell, in our DFT code (82 atoms): 213 s on 16 vCPUs (Intel Xeon).", "RPBE relaxation of the bulk, in our DFT code (1 atoms): 9 s on 16 vCPUs (AMD EPYC).", "RPBE single points of the bicrystal and the perfect crystal, in our DFT code (82 atoms): 165 s on 16 vCPUs (Intel Xeon).", "RPBE single point of the cleaved cell, in our DFT code (82 atoms): 322 s on 16 vCPUs (Intel Xeon).", "search for the perfect crystal's weakest flat cut, on the learned potential PET-MAD (41 atoms): 27 s on 8 vCPUs (AMD EPYC)."]}